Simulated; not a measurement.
{"formula": "WSi2", "space_group": "P6_222", "property": "surface energy and band edges", "of": {"face": "(1 0 -1 0)", "terminations": ["half a plane of Si, with W at 0.65 Å beneath it as cut", "half a plane of Si, with Si at 0.65 Å beneath it as cut"]}, "method": {"name": "r²SCAN on a slab, with HSE06 for the band edges that are marked so", "program": "dft", "known_error": "In our tests on ten faces, ionisation energies were on average 0.4 eV off in HSE06 and 0.8 in r²SCAN, and up to 1.1 and 1.7 too low (MgO), and seven faces' affinities 0.3 and 0.4 eV off on average, and up to 0.9 and 1.2; the surface energy is untested."}, "notes": ["The band edges given are the crystal's own.", "Broken Si–Si bonds may be left dangling, and a face that rebonds can have a far lower energy and other band edges.", "The surface stress is rough: in our test on one face of a metal, it went from 0.8 to 1.9 N/m with the mesh and the thickness.", "The cut leaves half of one plane on each side, and a face that ends in a whole plane can have very different values.", "The cut breaks 33.0 W–Si (2.58 to 2.67 Å), 19.8 Si–Si (2.56 to 2.67 Å) and 6.6 W–W (3.18 Å) bonds per nm², for the two new faces together.", "The slab's two sides differ, so its energy and stress are their means, and any pair of numbers is in the order of the terminations.", "The slab is bare and stoichiometric. A learned potential (PET-OMat) chose its cut and starting positions, from which r²SCAN relaxed it, with its middle held. A reconstruction may have been missed.", "The values leave out spin–orbit coupling.", "The remaining notes are on the crystal's structure and ground state.", "A real form can lie above another if it is made at high pressure or temperature. DFT can also misrank two forms, as r²SCAN puts rutile above anatase, and hcp Co above bcc.", "In an intermetallic compound, boride, carbide or silicide of a transition metal, the gap in r²SCAN can be too wide as well as too narrow."], "caution": "Some of these results are doubtful; see the notes after them.", "values": {"mean_surface_energy_J_per_m2": 2.24, "ionisation_energy_eV": [4.24, 4.21], "electron_affinity_eV": [4.11, 4.09], "ionisation_energy_hse06_eV": [4.3, 4.23], "electron_affinity_hse06_eV": [3.86, 3.8], "work_function_eV": [4.58, 4.56], "mean_tensile_surface_stress_averaged_over_directions_N_per_m": 3.2, "outer_atoms_move_out_from_slab_middle_A": [{"Si": 0.02}, {"Si": -0.14}]}, "measured": ["Measured on WSi2 (I4/mmm): work function 4.62 eV.", "Measured on WSi2 (I4/mmm): work function 4.7 eV (300 K).", "Measured on WSi2 (I4/mmm): work function 4.7 eV (approximate mid-value of reported values)."], "structure": {"cell": {"a": 4.58, "c": 6.609}, "sites": [["W", "3c", 0.5, 0, 0], ["Si", "6i", 0.1636, 0.3272, 0]], "relaxed_in": "r²SCAN", "starting_structure": "a calculated one from the Materials Project", "slab": {"atoms": 45, "thickness_A": 19.8, "surface_cell": {"a": 4.58, "b": 6.61, "gamma": 90.0}}}, "ground_state": {"method": "r²SCAN", "program": "dft", "energy_above_hull_meV_per_atom": 72, "magnetic_order": "none"}, "notes_on_the_results": {"notes": ["The slab has no gap, because its faces have states of their own or charge passes between them. Moments or a larger reconstruction could open a gap and lower the energy.", "In the slab's middle the Fermi level lies 0.3 eV under the crystal's gap. In a thick crystal, charge would pass between the face and the inside and bend the bands, so the ionisation energy and the affinity may be too low by about as much.", "HSE06 was run on a mesh that is coarse for a slab with no gap, so its band edges are less sure.", "Another cut of this face gives 2.4 J/m², as the mean of its two sides.", "Another cut of this face gives 2.42 J/m².", "The remaining notes are on the crystal's structure and ground state.", "The crystal lies 72 meV per atom above another structure of this formula, a measured one (COD 1532195) in space group I4/mmm."]}, "run_times": {"this_property": ["The learned potential PET-OMat, first guess at the structure, which DFT may not use (9 atoms): 9 s on 4 vCPUs (AMD EPYC).", "The learned potential PET-OMat, screening and relaxations of candidate slabs, 3 runs (at most 128 atoms): from 36 s (1 face) to 4.1 min (14 faces) on 16 vCPUs, summing to 5.6 min.", "r²SCAN relaxation in a fixed cell, 21 runs (cell with vacuum): from 7 s (18 atoms, 25 k-points, 5 steps) to 3.9 min (72 atoms, 20 k-points, 6 steps) on 16 vCPUs, summing to 27 min.", "r²SCAN single point, 28 runs: from 12 s (27 atoms, 20 k-points, cell with vacuum) to 4.8 min (108 atoms, 42 k-points, cell with vacuum) on 16 vCPUs, summing to 42 min.", "r²SCAN single point, 9 runs: from 11 s (18 atoms, 25 k-points, cell with vacuum) to 5.5 min (18 atoms, 840 k-points) on 4 vCPUs, summing to 9.3 min.", "HSE06 single point with band energies (9 atoms, 144 k-points, bands at 3 k-points): 25 s on 16 vCPUs (AMD EPYC).", "r²SCAN single point with band energies, 2 runs (9 atoms, bands at 1 k-point): 6 s (144 k-points) and 8 s (245 k-points) on 4 vCPUs (AMD EPYC).", "HSE06 single point, 7 runs (cell with vacuum): from 75 s (18 atoms, 25 k-points) to 2.0 h (72 atoms, 9 k-points) on 16 vCPUs, summing to 3.1 h.", "Together these used 70 vCPU-hours.", "These runs were for 7 cuts of its faces together."]}}